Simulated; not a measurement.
{"reaction": "Mo(OtBu)6 → Mo(OtBu)5 + OtBu", "what": "Loss of OtBu from hexakis(tert-butoxo)molybdenum as a radical, in the gas", "ligands": {"OtBu": "tert-butoxo"}, "about": "Each species is calculated as one uncharged molecule in vacuum, in its lowest form found, whatever its form in a real solid, liquid or vapour. Molecules are chosen to fill series, and some have never been made.", "series": ["Loss of X from MoX6 as a radical, in the gas", "Loss of OtBu from Mo(OtBu)Z5 as a radical, in the gas", "Loss of OtBu from Mo(OtBu)ₙ as a radical, in the gas"], "method": {"program": "The DFT code, in Gaussian basis sets, with all electrons and scalar relativity (X2C).", "structures": "Shapes, conformers and spins were searched with the learned potential OrbMol-v2. The lowest few of each spin were then relaxed in PBE0-D3(BJ), which also gave the harmonic vibrations. That used x2c-TZVPPall on C and H, and the energies' basis on other atoms.", "energies": "Single points on those structures, each with a search for lower electronic states, in x2c-TZVPPall (quadruple zeta from K on) with added diffuse functions, and with no counterpoise correction. Open shells are unrestricted, and so is a singlet where that lowers it. Each species has the spin that is lowest in ωB97M-V, which is the main method. ωB97M(2) is a double hybrid. Its second-order term can fail badly for a partly filled d shell, above all in the first row.", "thermal_terms": "An ideal gas at 1 bar, of rigid rotors with PBE0-D3(BJ)'s unscaled harmonic vibrations. The entropy of modes under about 100 cm⁻¹ is damped by Grimme's formula. Only one conformer counts, so entropies and free energies of floppy molecules are rough. All the methods share these terms, and the spin–orbit shift.", "charges_and_bond_orders": "Intrinsic charges and spin populations come from the DFT code's own form of intrinsic atomic orbitals, and bond orders are Wiberg–Mayer indices in similar orbitals.", "spin_orbit_coupling": "Its shift is that of self-consistent two-component PBE0, in a triple-zeta basis with spin–orbit core potentials on heavy atoms. A light degenerate radical has its first-order lowering instead, and a free F, Cl or Br atom has its hydride's shift plus that lowering (an atom's from the DFT code's built-in PBE atom)."}, "check_against_measurements": "This reaction counts as unchecked, as the check had too few cases like it. On 30 measured transition metals' bond enthalpies (nearly all to F, Cl or methyl, and none of them to Zr or Hf), ωB97M-V is off by a mean of 18 kJ/mol (4.8%), and passes the marks that were set beforehand.", "check_of_the_search": "Of 139 random reactions that were searched again, with 2.5 times the effort and other random starts, 0 of 263 species and 2 of 32 saddles came out over 4 kJ/mol lower. The largest fall in a barrier was 41 kJ/mol (13%). The reaction enthalpies moved by a mean of 0.1 kJ/mol (0.04%). That leaves out 1 whose repeat hadn't ended.", "products_less_reactants": {"enthalpy_at_298_K_kJ_per_mol": {"ωB97M-V": 181.8, "PBE0-D3(BJ)": 188.1, "r²SCAN-D4": 220.8, "ωB97M(2)": 211.1}, "agreement": "The 4 values agree on its sign. They span 39 kJ/mol, or 21% of ωB97M-V's.", "its_parts_kJ_per_mol": {"ωB97M-V electronic energy": 192.0, "spin–orbit shift": -1.1, "PBE0-D3(BJ) zero-point energy": -11.2, "heating to 298 K": 2.1}, "PBE0-D3(BJ)_entropy_at_298_K_J_per_mol_K": 223, "ωB97M-V_Gibbs_energy_at_1_bar_kJ_per_mol": {"298 K": 115, "500 K": 70, "700 K": 25}, "D3(BJ)_dispersion's_part_of_PBE0's_value_kJ_per_mol": 46.6}, "the_broken_bond_in_PBE0-D3(BJ)": {"ligand": "OtBu", "distances_Å": {"Mo–O": 1.894}, "bond_order": 0.84, "relaxed_force_constant_N_per_m": 269, "ligand's_intrinsic_charge_e": -0.32, "ligand's_Bader_charge_e": -0.5, "electronic_energy_to_part_the_unrelaxed_fragments_kJ_per_mol": 351, "their_relaxation_afterwards_kJ_per_mol": {"the rest": -147, "the ligand": -6}}, "repeat_with_ωB97M-V's_structures": {"reaction": {"enthalpy_at_298_K_kJ_per_mol": {"ωB97M-V": 186.3, "PBE0-D3(BJ)": 180.4, "r²SCAN-D4": 220.1, "ωB97M(2)": 215.2}, "change_from_the_first_kJ_per_mol": {"ωB97M-V electronic energy": 4.3, "zero-point energy": -0.9}}}, "ceilings_on_the_rate": {"method": "A rough ceiling, as no path was searched: the equilibrium constant, times the rate at which the two products would rejoin if every collision of hard spheres 5 Å across did so, and at most kT/h. A barrier to rejoining, a change of spin or the need to line up makes the real rate lower, perhaps by powers of ten. It's the forward rate alone, in the high-pressure limit, so a small molecule at a reactor's pressure can be far slower, and a surface far faster. The rates aren't checked against measurements, and an error of 10 kJ/mol changes one 8-fold at 300 °C. The methods share their entropies, whose error can be tenfold too, and isn't in the spread.", "200 °C": {"log10_of_the_rate_per_s": {"ωB97M-V": 1.3, "PBE0-D3(BJ)": 0.6, "r²SCAN-D4": -3.0, "ωB97M(2)": -1.9}, "spread_across_methods_in_powers_of_ten": 4.3, "in_ωB97M-V": {"set_by": "the products' parting", "ΔH_kJ_per_mol": 180, "log10_of_the_prefactor_of_exp(−ΔH/RT)_per_s": 21.2}}, "300 °C": {"log10_of_the_rate_per_s": {"ωB97M-V": 4.8, "PBE0-D3(BJ)": 4.2, "r²SCAN-D4": 1.2, "ωB97M(2)": 2.1}, "spread_across_methods_in_powers_of_ten": 3.6, "in_ωB97M-V": {"set_by": "the products' parting", "ΔH_kJ_per_mol": 179, "log10_of_the_prefactor_of_exp(−ΔH/RT)_per_s": 21.1}}, "400 °C": {"log10_of_the_rate_per_s": {"ωB97M-V": 7.2, "PBE0-D3(BJ)": 6.7, "r²SCAN-D4": 4.2, "ωB97M(2)": 4.9}, "spread_across_methods_in_powers_of_ten": 3.0, "in_ωB97M-V": {"set_by": "the products' parting", "ΔH_kJ_per_mol": 177, "log10_of_the_prefactor_of_exp(−ΔH/RT)_per_s": 21.0}}}, "species": [{"species": "Mo(OtBu)6", "name": "hexakis(tert-butoxo)molybdenum", "formula": "C24H54MoO6", "spin": "singlet", "starts_relaxed": {"by the learned potential": 56, "by DFT, until clearly higher": 1}, "in_PBE0-D3(BJ)": {"bonds_to_the_centre": [{"ligand": "OtBu", "count": 6, "distances_Å": {"Mo–O": 1.89}, "bond_order": 0.85, "relaxed_force_constant_N_per_m": 269, "ligand's_intrinsic_charge_e": -0.32}], "angles_degrees": {"O–Mo–O": [87, 89, 90, 91, 92, 177, 178]}, "centre's_charge_e": {"intrinsic": 1.9, "Bader": 2.99}, "dipole_moment_D": 0.4, "highest_filled_level_eV": -6.86, "orbital_gap_eV": 4.69, "zero_point_energy_kJ_per_mol": 1985.4, "entropy_at_298_K_J_per_mol_K": 983, "strongest_harmonic_infrared_bands_[cm⁻¹,km/mol]": [[547, 652], [798, 215], [983, 1964], [1207, 1014], [3139, 394]], "atoms_Å": "Mo 0.000 0.000 0.000; C 3.062 -1.187 2.692; C 2.857 -0.329 1.450; C 3.221 1.117 1.758; C 3.699 -0.855 0.295; O 1.496 -0.405 1.082; H 2.422 -0.840 3.505; H 4.100 -1.131 3.024; H 2.823 -2.231 2.489; H 3.003 1.753 0.904; H 2.653 1.488 2.612; H 4.284 1.194 1.995; H 3.526 -0.263 -0.602; H 4.760 -0.813 0.550; H 3.436 -1.890 0.072; C -0.710 -2.582 2.581; C -0.632 -2.925 1.100; C -1.836 -3.761 0.688; C 0.662 -3.672 0.800; O -0.674 -1.727 0.352; H -0.740 -3.494 3.181; H 0.157 -1.993 2.876; H -1.611 -2.001 2.783; H -1.818 -3.947 -0.387; H -1.830 -4.721 1.207; H -2.762 -3.240 0.934; H 0.756 -4.539 1.457; H 0.684 -4.024 -0.231; H 1.514 -3.015 0.958; C 0.133 2.998 -2.265; C 1.204 2.709 -1.223; C 1.479 3.968 -0.411; C 2.486 2.226 -1.892; O 0.732 1.713 -0.337; H -0.766 3.378 -1.780; H 0.489 3.749 -2.972; H -0.128 2.094 -2.811; H 1.874 4.755 -1.058; H 0.562 4.330 0.054; H 2.211 3.771 0.374; H 2.802 2.939 -2.656; H 3.292 2.129 -1.164; H 2.325 1.256 -2.356; C -0.239 0.905 3.767; C -1.122 1.454 2.654; C -2.585 1.345 3.062; C -0.748 2.898 2.355; O -0.928 0.676 1.493; H -0.324 1.532 4.657; H -0.534 -0.110 4.028; H 0.802 0.890 3.449; H -2.853 0.299 3.224; H -3.241 1.753 2.293; H -2.762 1.893 3.990; H -0.922 3.522 3.234; H 0.302 2.965 2.076; H -1.344 3.288 1.529; C -3.616 -0.472 -0.308; C -2.902 0.544 -1.190; C -3.295 0.347 -2.647; C -3.229 1.965 -0.753; O -1.505 0.342 -1.097; H -3.310 -0.356 0.731; H -4.697 -0.336 -0.378; H -3.369 -1.484 -0.626; H -2.755 1.051 -3.282; H -4.366 0.514 -2.780; H -3.062 -0.667 -2.975; H -2.834 2.151 0.243; H -4.310 2.118 -0.738; H -2.790 2.687 -1.442; C 2.159 -1.992 -3.002; C 0.792 -1.364 -2.769; C 0.449 -0.400 -3.898; C -0.279 -2.444 -2.687; O 0.870 -0.637 -1.556; H 2.167 -2.559 -3.935; H 2.408 -2.667 -2.182; H 2.929 -1.221 -3.058; H 1.207 0.378 -3.992; H 0.392 -0.938 -4.846; H -0.515 0.069 -3.707; H -1.241 -2.006 -2.426; H -0.367 -2.947 -3.652; H -0.027 -3.185 -1.933"}}, {"species": "Mo(OtBu)5", "name": "pentakis(tert-butoxo)molybdenum", "formula": "C20H45MoO5", "spin": "doublet", "⟨S²⟩_in_ωB97M-V": 0.753, "starts_relaxed": {"by the learned potential": 56, "by DFT, until clearly higher": 1}, "in_PBE0-D3(BJ)": {"bonds_to_the_centre": [{"ligand": "OtBu", "count": 1, "distances_Å": {"Mo–O": 1.92}, "bond_order": 0.8, "relaxed_force_constant_N_per_m": 299, "ligand's_intrinsic_charge_e": -0.39}, {"ligand": "OtBu", "count": 2, "distances_Å": {"Mo–O": 1.888}, "bond_order": 0.89, "relaxed_force_constant_N_per_m": 339, "ligand's_intrinsic_charge_e": -0.35}, {"ligand": "OtBu", "count": 1, "distances_Å": {"Mo–O": 1.817}, "bond_order": 1.01, "relaxed_force_constant_N_per_m": 390, "ligand's_intrinsic_charge_e": -0.25}, {"ligand": "OtBu", "count": 1, "distances_Å": {"Mo–O": 1.931}, "bond_order": 0.79, "relaxed_force_constant_N_per_m": 284, "ligand's_intrinsic_charge_e": -0.41}], "angles_degrees": {"O–Mo–O": [86, 89, 95, 96, 116, 119, 124, 169]}, "centre's_charge_e": {"intrinsic": 1.75, "Bader": 2.62}, "centre's_intrinsic_spin_population": 0.88, "dipole_moment_D": 1.94, "highest_filled_level_eV": -5.24, "orbital_gap_eV": 3.4, "zero_point_energy_kJ_per_mol": 1653.1, "entropy_at_298_K_J_per_mol_K": 883, "strongest_harmonic_infrared_bands_[cm⁻¹,km/mol]": [[586, 271], [972, 899], [1201, 421], [1213, 316], [3132, 368]], "atoms_Å": "Mo 0.000 0.000 0.000; C -0.808 -4.085 0.717; C -0.120 -2.847 1.279; C 1.391 -2.994 1.144; C -0.514 -2.651 2.738; O -0.591 -1.751 0.520; H -0.507 -4.981 1.263; H -1.892 -3.981 0.793; H -0.549 -4.216 -0.336; H 1.742 -3.865 1.702; H 1.662 -3.126 0.096; H 1.898 -2.110 1.528; H -1.599 -2.575 2.830; H -0.179 -3.498 3.342; H -0.068 -1.739 3.128; C -3.994 0.755 -1.161; C -3.022 -0.270 -0.589; C -3.526 -0.760 0.759; C -2.844 -1.414 -1.575; O -1.787 0.434 -0.425; H -4.969 0.296 -1.336; H -4.126 1.588 -0.469; H -3.622 1.148 -2.109; H -2.841 -1.494 1.176; H -3.610 0.078 1.453; H -4.513 -1.215 0.649; H -2.145 -2.151 -1.184; H -2.461 -1.031 -2.524; H -3.802 -1.901 -1.767; C 1.277 -0.435 -3.723; C 2.015 -0.507 -2.398; C 2.875 0.721 -2.166; C 2.848 -1.775 -2.309; O 1.028 -0.598 -1.374; H 0.643 -1.314 -3.848; H 1.987 -0.396 -4.550; H 0.647 0.454 -3.763; H 3.393 0.650 -1.209; H 2.265 1.623 -2.154; H 3.619 0.808 -2.958; H 3.340 -1.840 -1.338; H 3.613 -1.778 -3.087; H 2.217 -2.655 -2.439; C 1.964 0.236 3.728; C 1.543 1.024 2.494; C 2.773 1.444 1.704; C 0.711 2.226 2.907; O 0.745 0.125 1.725; H 2.602 0.848 4.369; H 2.520 -0.658 3.441; H 1.090 -0.071 4.303; H 3.347 0.562 1.411; H 2.480 1.993 0.811; H 3.416 2.079 2.316; H -0.194 1.896 3.420; H 1.280 2.865 3.586; H 0.429 2.806 2.033; C -1.386 3.513 -0.049; C -0.175 3.036 -0.845; C 0.911 4.106 -0.810; C -0.577 2.757 -2.288; O 0.377 1.877 -0.248; H -1.808 4.408 -0.510; H -2.147 2.737 -0.019; H -1.102 3.762 0.974; H 1.793 3.776 -1.361; H 1.209 4.311 0.220; H 0.554 5.036 -1.257; H -1.019 3.646 -2.741; H 0.297 2.479 -2.880; H -1.303 1.946 -2.328"}}, {"species": "OtBu", "name": "tert-butoxyl radical", "formula": "C4H9O", "smiles": "CC(C)(C)[O]", "spin": "doublet", "⟨S²⟩_in_ωB97M-V": 0.754}], "run_times": ["search over shapes, conformers and spins, with the learned potential OrbMol-v2, 3 runs (14 to 85 atoms): 17 to 2,827 s each on 4 vCPUs (AMD EPYC, Intel Xeon).", "PBE0-D3(BJ) relaxations and vibrations, in the DFT code, 2 runs (71 to 85 atoms): 135 to 155 s each on one H200.", "single points in four functionals, with PBE0's charges and bond orders, in the DFT code, 2 runs (71 to 85 atoms): 76 to 80 s each on one H200.", "PBE0-D3(BJ) relaxations and vibrations, in the DFT code (14 atoms): 50 s on 4 vCPUs (AMD EPYC).", "single points in four functionals, with PBE0's charges and bond orders, in the DFT code, 2 runs (14 atoms): 85 to 105 s each on 4 vCPUs (AMD EPYC).", "PBE0 single points without and with spin–orbit coupling, in the DFT code, 2 runs (71 to 85 atoms): 99 to 638 s each on 32 vCPUs (AMD EPYC).", "PBE0 single points without and with spin–orbit coupling, in the DFT code (14 atoms): 50 s on 4 vCPUs (AMD EPYC).", "PBE0-D3(BJ) single points of the two unrelaxed fragments, in the DFT code (71 atoms): 244 s on 32 vCPUs (Intel Xeon).", "ωB97M-V relaxation and vibrations, in the DFT code, with no result as it passed its time limit, 2 runs: 28,804 s each on 32 vCPUs (Intel Xeon).", "ωB97M-V relaxation and vibrations, in the DFT code, 2 runs (71 to 85 atoms): 3,333 to 5,323 s each on 60 vCPUs (AMD EPYC, Intel Xeon).", "single points in four functionals, with PBE0's charges and bond orders, in the DFT code, 2 runs (71 to 85 atoms): 79 to 85 s each on one H100.", "ωB97M-V relaxation and vibrations, in the DFT code (14 atoms): 126 s on 8 vCPUs (AMD EPYC)."]}